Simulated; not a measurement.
{"formula": "Ag2Al2TeSe3", "space_group": "C2", "property": "point defect", "of": {"defect": "Se on Al's site"}, "method": {"name": "HSE06 supercell at one k-point, with the atoms held where r²SCAN+rVV10 left them after a search in PBEsol, and corrected for its size", "program": "VASP 6.6.1, with our DFT code for the band gap and the permittivities, and pydefect 0.10.1 for the correction"}, "notes": ["Charges from +3 to −3 were calculated, in a supercell of 48 atoms whose images lie 11.1 Å apart. There, at one mean-value k-point, away from Γ, VASP relaxed 30 defect structures with PBEsol, and then, with r²SCAN+rVV10, the best at each charge that the defect held. A relaxation stops, often at its first step in the second functional, once it is predicted to gain under 4 meV more in the first or 8 meV in the second, and that gain is counted. One that runs out of steps may have up to 50 meV left. The size correction (after Kumagai and Oba) uses a static permittivity of 8.4 to 8.9 by axis.", "Only the nearest neighbours are listed, so longer bonds may be left out.", "The remaining notes are on the crystal's structure and ground state.", "r²SCAN+rVV10 puts Cu's and Ag's filled d levels too high, so such a compound's gap is typically 0.6 to 1.1 eV too narrow, and can close."], "caution": "Some of these results are doubtful; see the notes after them.", "structure": {"cell": {"a": 12.573, "b": 6.013, "c": 6.137, "beta": 117.71}, "sites": [["Ag", "4c", 0.133, 0, 0.873], ["Al", "4c", 0.129, 0.5251, 0.3892], ["Te", "2a", 0, 0.2886, 0], ["Se", "2b", 0, 0.7369, 0.5], ["Se", "4c", 0.2495, 0.2697, 0.7107]], "relaxed_in": "r²SCAN+rVV10", "starting_structure": "a calculated one from the Open Quantum Materials Database"}, "values": {"host_band_gap_eV": 2.19, "stable_charges": [1, 0, -1, -3], "transition_levels": [{"charges": "+1/0", "above_valence_band_eV": 0.61, "below_conduction_band_eV": 1.58}, {"charges": "0/-1", "above_valence_band_eV": 0.86, "below_conduction_band_eV": 1.34}, {"charges": "-1/-3", "above_valence_band_eV": 2.05, "below_conduction_band_eV": 0.15}]}, "ground_state": {"method": "r²SCAN+rVV10", "program": "our DFT code", "energy_above_hull_meV_per_atom": 29, "magnetic_order": "none"}, "notes_on_the_results": {"notes": ["VASP then ran HSE06 on seven of the defect's structures and on the perfect cell, with the atoms held. Those are the states that were stable in r²SCAN or might become so, and the hybrid hasn't tested any other charge. The valence-band top is the perfect cell's highest level, moved by r²SCAN's step from its k-point to the true top, and the gap of 2.2 eV is HSE06's by our DFT code. These values leave out spin–orbit coupling, which narrows the ground state's gap by 0.06 eV.", "As the Fermi level rises through the gap, the defect's charge goes from +1 to 0, then −1, then −3. (+1/0) lies 0.61 eV above the valence-band top and 1.58 eV below the conduction-band bottom. (0/−1) lies 0.86 eV above the valence-band top and 1.34 eV below the conduction-band bottom. (−1/−3) lies 2.05 eV above the valence-band top and 0.15 eV below the conduction-band bottom. It takes more than one electron at once (negative U), and there the charge −2 lies 0.17 eV higher.", "Counting from the valence-band top, the study from r²SCAN+rVV10's energies, in the same gap, has (+1/0) at 0.60 eV; (0/−1) at 0.95 eV; (−1/−3) at 2.00 eV.", "At a charge of +1, it has 3 Se at 2.57 to 2.63 Å and 1 Te at 2.71 Å, where Al had 3 Se at 2.40 Å and 1 Te at 2.60 Å. At a charge of 0, with one unpaired electron and 70% of the atoms' spin on three Se, it has 2 Se at 2.57 Å and 1 Te at 2.62 Å, where Al had 3 Se at 2.40 Å and 1 Te at 2.60 Å (of which 1 Se is now 3.43 Å away), and lies 1.3 Å off the site. At a charge of −1, it has 2 Se at 2.62 Å and 1 Te at 2.64 Å, where Al had 3 Se at 2.40 Å and 1 Te at 2.60 Å (of which 1 Se is now 3.38 Å away), and lies 1.1 Å off the site. At a charge of −3, it has 1 Al at 2.34 Å and 1 Se at 2.41 Å, where Al had 3 Se at 2.40 Å and 1 Te at 2.60 Å (of which 1 Te is now 3.47 Å away and 2 Se are now 3.01 to 3.57 Å away), and lies 1.8 Å off the site, and one Se atom has moved 1.2 Å away from the defect's site.", "At a charge of −3 at least one starting structure didn't settle, or rearranged the whole cell, and is left out. That near the conduction-band bottom, and at so high a charge, (−1/−3) may not lie in the gap at all, given the error of the correction for the cell's size."], "on_the_method": {"known_error": "This sort of defect wasn't checked systematically, but donors' levels deeper than 0.1 eV were 0.3 eV from measured ones on average, and anion vacancies' 0.5 eV."}}, "run_times": {"this_property": ["Our DFT code, r²SCAN single point, 2 runs (8 atoms): 8 s (50 k-points) and 30 s (200 k-points) on 4 vCPUs.", "Our DFT code, r²SCAN single point with band energies, 2 runs (8 atoms, 50 k-points): 9 s (bands at 5 k-points) and 18 s (bands at 106 k-points) on 4 vCPUs (AMD EPYC).", "Our DFT code, HSE06 single point with band energies (8 atoms, 50 k-points, bands at 3 k-points): 92 s on 16 vCPUs (AMD EPYC).", "Our DFT code, r²SCAN single point with band energies (8 atoms, 5×5×5 k-mesh, bands at 4 k-points): 18 s on 4 vCPUs (AMD EPYC).", "Our DFT code, r²SCAN DFPT Γ-point phonons, permittivity and Born charges with their ground state (8 atoms, 75 k-points, 7×7×7 k-mesh for the density and further k-points of its own for the field's response): 78 s on 16 vCPUs (AMD EPYC).", "pydefect, finite-size charge corrections, 43 runs: 2 to 4 s each on 4 vCPUs (AMD EPYC), summing to 1.9 min.", "Its runs, timed or not, include those on the perfect crystal, and the semilocal search for the defect's structures."]}}